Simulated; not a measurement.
{"formula": "Ba4AlP4", "space_group": "P4_2/nmc", "property": "electric field gradients and quadrupole couplings", "method": {"name": "r²SCAN+rVV10", "program": "dft", "known_error": "In our tests on 74 crystals, none a known magnet or with a U, 83 quadrupole couplings lay typically 10% from the measured ones, but small ones can be far off, and in four salts with nearly degenerate d orbitals Fe's Mössbauer splittings were mostly 1.6 to 3 times too large."}, "notes": ["The gradients are for atoms at rest. Vzz is the tensor's principal value of largest size. A coupling is the size of eQVzz/h, for the isotope's tabulated quadrupole moment Q (Stone, IAEA, INDC(NDS)-0833, 2021).", "The gradients are those of the magnetic state, whose order, uneven filling of the orbitals or slight distortion can give a site a gradient or an asymmetry that the structure's symmetry forbids. Where it makes a site's atoms differ, the largest is given. An NQR line leaves out the hyperfine field of that order, which would split it."], "caution": "Some of these results are doubtful; see the notes after them.", "structure": {"origin_choice": 2, "cell": {"a": 9.174, "c": 6.706}, "sites": [["Ba", "8g", 0.25, 0.02, 0.5676], ["Al", "2a", 0.75, 0.25, 0.75], ["P", "8g", 0.25, 0.5287, 0.0561]], "relaxed_in": "r²SCAN+rVV10", "starting_structure": "a calculated one from the Alexandria database"}, "values": {"sites": {"Ba": {"Vzz_1e21_V_per_m2": 4.86, "asymmetry": 0.83, "isotope": "137Ba", "quadrupole_coupling_size_MHz": 27.7, "highest_NQR_line_MHz": 15.4}, "Al": {"Vzz_1e21_V_per_m2": 0.37, "asymmetry": 0.0, "Vzz_axis": "along c", "isotope": "27Al", "quadrupole_coupling_size_MHz": 1.32, "highest_NQR_line_MHz": 0.397}, "P": {"Vzz_1e21_V_per_m2": -1.82, "asymmetry": 0.97}}}, "ground_state": {"method": "r²SCAN+rVV10", "program": "dft", "energy_above_hull_meV_per_atom": 94, "magnetic_order": "ferromagnetic", "kind_of_order_is_decided_in_this_method": false}, "notes_on_the_results": {"notes": ["By Löwdin's projections, Al's p orbital along the axis of Vzz holds 0.63 electrons, and the two across it 0.64 each on average. These counts move charge from anions to cations, so they compare only between sites with like neighbours, and to about 0.03 electron. In our tests an imbalance of under 0.2 electron followed the gradient poorly.", "At Ba and P, a coarser mesh of k-points may change the gradient by up to a quarter, or by 0.04 × 10²¹ V/m² where it is small.", "Where the asymmetry is near 1, Vzz's sign and axis say little.", "The remaining notes are on the crystal's structure and ground state.", "The magnetic order is undecided, since the lowest states are too close to rank with confidence. DFT often gives a metal weak moments that the real one lacks, so this one's may not be real."]}, "run_times": {"this_property": ["r²SCAN+rVV10 single point with electric field gradients, 2 runs (18 atoms, spin-polarised): 39 s (160 k-points) and 77 s (350 k-points) on 16 vCPUs (AMD EPYC).", "r²SCAN+rVV10 single point (18 atoms, 160 k-points, spin-polarised): 61 s on 16 vCPUs (AMD EPYC).", "Together these used 47 vCPU-minutes."]}}